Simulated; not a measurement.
{"material": "amorphous Ge₄₂Ti₂₇Nb₁₉Hf₁₂ oxide", "nominal_atomic_percent": {"Ge": 13.57, "Hf": 3.88, "Nb": 6.14, "O": 67.69, "Ti": 8.72}, "how_its_cells_were_made": "The learned potential PET-MAD-S 1.6 cooled 6 melts of about 100 atoms (starting temperature 3200 to 3900 K) at 71 to 86 K/ps, with its pressure corrected to DFT's, to 45% of their starting temperature, and then to 300 K in a few ps. VASP, in r²SCAN+rVV10 without spin, then relaxed each glass's atoms and volume at 0 K. Springs kept the hot anions from pairing. So fast a quench leaves more disorder than a real glass has, and the composition may really crystallise or unmix.", "cells": 6, "density": {"method": "The volume that VASP's r²SCAN+rVV10 gave after the learned potential's quench.", "known_error": "It was 4% from the measured density (root mean square) in 45 oxide glasses and dense films.", "g_per_cm3": 4.61}, "thermal_conductivity": {"method": "Calculated by the harmonic theory of Allen and Feldman, in r²SCAN+rVV10 without spin, by our plane-wave PAW DFT code. That relaxed each cell's atoms again at its volume, to 0.003 eV/Å, and found its force constants by perturbation theory, at 500 eV and Γ. They were interpolated to 4×4×4 wavevectors, with the long-ranged forces of the Born charges. A mode's diffusivity sums its couplings to the others by the heat flux, and we gave that sum's delta function a Gaussian's standard deviation of 1.1 to 1.2 meV, which is four spacings of the lower half of the modes. The modes have Bose–Einstein statistics, and the structure is frozen at every temperature. Anharmonicity, the long free paths of sound waves, any electrons' heat and a film's interfaces are left out.", "known_error": "It usually reads low, and it failed its check on films. For about 55 bulk oxide glasses at room temperature, it gave a median 0.8 of the measured value, and 0.65 to 1.1 for eight in ten. About a quarter of those were measured as diffusivities, which we multiplied by our own heat capacities. For 19 oxide and nitride films the median was 0.8 too, but that range was 0.5 to 1.6, and it predicted the changes between one laboratory's films no better than assuming none. In–Zn and In–Ga–Zn oxides read 0.45 to 0.75, and no oxide of Hf or Zr could be checked. Other temperatures are nearly unchecked, and the cold values can be much lower still, as Si₃N₄'s was at 100 K.", "numerical_tests": "In tests on three to fourteen oxide cells each, other k-points, a higher cutoff or HSE06 moved the value at 300 K by under 2%. Twice the atoms moved Al₂O₃'s by 2%, and SiO₂'s by −1 ± 8%. VASP's force constants, with our own sum, agreed within 3% in two cells.", "at_300_k_w_per_m_k": 0.74, "its_standard_error_over_the_cells": 0.02, "by_cell_at_300_k_w_per_m_k": {"1": 0.741, "2": 0.666, "3": 0.825, "4": 0.71, "5": 0.779, "6": 0.72}, "thermal_diffusivity_at_300_k_mm2_per_s": 0.336, "by_temperature_w_per_m_k": {"100 K": 0.394, "150 K": 0.529, "200 K": 0.622, "250 K": 0.69, "300 K": 0.74, "400 K": 0.807, "500 K": 0.847, "600 K": 0.872}}, "minimum_thermal_conductivity": {"method": "Cahill and Pohl's formula, for comparison, with the speeds of sound from Voigt's averages of VASP's r²SCAN+rVV10 elastic constants. For those a learned potential proposed how the ions follow a strain.", "known_error": "For about 75 oxides and nitrides, the value at 300 K was a median 1.0 times the measured one, and 0.7 to 1.6 for eight in ten. Such cells' Young's moduli average about a fifth under the measured ones, so the speeds are probably a tenth low.", "longitudinal_and_transverse_speeds_km_per_s": [4.63, 2.5], "at_300_k_w_per_m_k": 0.86, "at_high_temperature_w_per_m_k": 0.94}, "thermodynamics": {"method": "Our harmonic sums over the same r²SCAN+rVV10 modes of our DFT code, at constant volume.", "known_error": "They weren't checked against measurements. They leave out anharmonicity, expansion, the glass transition and the configurational entropy.", "heat_capacity_j_per_g_k": {"100 K": 0.197, "150 K": 0.296, "200 K": 0.373, "250 K": 0.432, "300 K": 0.478, "400 K": 0.54, "500 K": 0.577, "600 K": 0.6}, "vibrational_entropy_at_300_k_j_per_k_and_mole_of_atoms": 18.9, "zero_point_energy_mev_per_atom": 75.5}, "vibrations": {"method": "Our sums over the same harmonic r²SCAN+rVV10 modes and Allen–Feldman diffusivities of our DFT code, with the cells pooled. A participation ratio is 1 where all atoms share a mode's energy equally.", "known_error": "They weren't checked against measurements. In four cells of various glasses, VASP's wavenumbers agreed within about 5 cm⁻¹ (root mean square). So small a cell describes the lowest band poorly, and overstates a localised mode's participation ratio.", "columns": ["per cent of the modes", "their mean diffusivity in mm²/s", "per cent of the conductivity at 300 K", "their mean participation ratio at Γ", "per cent of the infrared intensity at Γ, by the Born charges of every cell"], "by_wavenumber_per_cm": {"0 to 100": [8.8, 0.611, 22.0, 0.32, 0.5], "100 to 200": [16.7, 0.419, 27.8, 0.41, 2.8], "200 to 300": [18.0, 0.329, 21.8, 0.44, 9.7], "300 to 400": [12.8, 0.253, 10.8, 0.38, 11.5], "400 to 500": [10.9, 0.194, 6.1, 0.28, 13.0], "500 to 600": [9.5, 0.177, 4.1, 0.23, 13.9], "600 to 700": [5.6, 0.206, 2.3, 0.16, 15.9], "700 to 800": [6.7, 0.236, 2.5, 0.2, 19.4], "800 to 900": [6.1, 0.268, 2.0, 0.19, 8.8], "900 to 1000": [4.2, 0.222, 0.9, 0.11, 3.9], "1000 to 1100": [0.6, 0.072, 0.0, 0.04, 0.6]}}, "dielectric_response": {"method": "Perturbation theory in r²SCAN+rVV10 by our DFT code, on a shifted 2×2×2 mesh, with the ions' part from the harmonic modes at Γ. One soft mode can dominate that part in a cell, so these are medians over every cell.", "known_error": "These weren't themselves checked against measurements. In 356 oxide cells both constants were a median 2% above those of a method in VASP, whose static constant erred by about 25% against measured oxides. That one was 1.6 to 1.8 times too high for five of nine films with much La or Zr, and only 0.4 to 0.6 of the four highest measured constants, those of Nb₂O₅, SrTa₂O₆, LaLuO₃ and a bismuth borate.", "electronic_dielectric_constant": 3.89, "static_dielectric_constant": 13.6, "mean_born_charges_e": {"Ge": 3.82, "Hf": 5.06, "Nb": 5.53, "O": -2.16, "Ti": 4.79}}, "run_times": ["r²SCAN+rVV10 relaxation, perturbation theory with a field and Allen–Feldman sums in our DFT code, 6 runs (99 to 102 atoms): 567 to 685 s each on 16 vCPUs (AMD EPYC)."]}